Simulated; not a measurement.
{"subject": "Diffusion of Sb along the Σ5 (310)[001] symmetric tilt boundary of Ir (fcc)", "series": ["Solutes and the host's own atoms diffusing along the Σ5 (310)[001] symmetric tilt boundary of Ir (fcc), in which the moving element changes", "Diffusion of Sb along grain boundaries of Ir (fcc), in which the boundary changes", "Diffusion of Sb along the Σ5 (310)[001] symmetric tilt boundary of metals, in which the host changes"], "method": "Plane-wave PAW r²SCAN, at a cutoff of 570 eV, with no spin–orbit coupling, zero-point energy, tunnelling or entropy. The periodic cell has 176 sites and one defect, 9.8 Å from its images. Its size is fixed, as are the atoms at its second boundary, 13.8 Å away. The perfect crystal's cell has 108 sites, and meshes that are about as dense. A learned potential proposed the defect's forms and the hops between them, some of several atoms at once, within about 4.5 Å of the boundary. An optimiser of ours then relaxed on r²SCAN's forces the forms that might be lowest, and the forms and saddles of the lowest routes, aiming at 0.03 eV/Å, on 4 k-points and with a Gaussian smearing of 0.25 eV. Those runs had no spin. It passed by those of the host's hops that the potential, corrected by the case's DFT results, put about 0.3 eV or more under their route's top. Hops in which atoms pass from site to site in a ring round the cell were left out. Each relaxed hop was traced from end to end, in steps that move no atom by more than about 1 Å, so a short one may have no points but its ends and its top. No frequencies were calculated. Each energy is a single point on 23 k-points, with a search for lower electronic states, extrapolated from a smearing of 0.15 eV. There the program solves a few k-points and interpolates to the rest, and the search's trials take a coarser mesh. The other methods are such single points on r²SCAN's deciding structures, on 23 k-points, scaled to their own volume of Ir: PBEsol (330 eV, lengths × 0.9959) and RPBE (330 eV, lengths × 1.011). Lengths, charges and moments are r²SCAN's. A route is a chain of hops that carries Sb on without end, at least partly along the named direction, and its migration barrier is its highest point over that defect's lowest form. A guest and its vacancy or extra atom travel together, within about half the cell's width, so routes on which they part are left out. Each activation energy counts from the lowest state in its own cell, so where the boundary binds the mover it can have a higher one than the crystal and still carry more. An activation energy adds the cost of forming that defect from the lowest state of Sb in the same cell, with the host's atoms taken from or given to the perfect crystal.", "known_errors": "In random cases without a gap, a second search, twice as hard and on another potential, changed the easiest direction's value by 0.03 eV on average (2% of the mean value), and by over 0.1 eV in 4 of 32, and the other direction's by 0.02 eV on average (1% of the mean value), and by over 0.1 eV in 3 of 32. In tests, mostly of metals' grain boundaries, a new search in a cell of about twice the area changed the easiest direction's value by 0.15 eV on average (8% of the mean value), and by over 0.1 eV in 7 of 12, and the other direction's by 0.13 eV on average (6% of the mean value), and by over 0.1 eV in 3 of 11. One ordered boundary or interface at 0 K isn't a real one, which is more disordered and has many routes.", "lab_check": "This sort missed its lab check, of activation energies in metals. Differences between guests in one metal were off by 0.41 eV, or 148% of their measured size. Differences between metals' self-diffusion were off by 0.50 eV, or 54% of their measured size. Most guests' measurements are of the triple product, which includes segregation, and were compared with the route's top over the guest in the perfect crystal. The median of three of our higher-energy boundaries stood for a polycrystal. Each was taken in its easiest direction, though a real polycrystal needs the harder ones too.", "clean_boundary": {"method": "r²SCAN", "crystal": "fcc", "sigma": 5, "disorientation_deg": 36.87, "energy_J_m2": 1.66, "excess_volume_A": 0.41, "work_of_separation_J_m2": 5.01, "roomiest_hole_radius_A": 2.13, "roomiest_hole_radius_in_the_bulk_A": 1.92, "repeat_in_coincidence_cells": 1, "found_by": "A search of 1,660 trials on interatomic potentials, ranked by the learned PET-MAD, varied the grains' slide, the boundary's number of atoms and its repeat, at the crystal's composition. r²SCAN relaxed the lowest candidates, and this is the lowest of those that ended soundly, or the simplest that ties with it."}, "in_the_perfect_crystal": [{"defect": "Sb on a site", "searched": {"PET-MAD": {"starts": 5, "forms": 1}, "r²SCAN": {"forms": 1}}, "forms": [{"form": "A", "Sb": {"neighbours_A": {"Ir": [2.76, 2.76, 2.76, 2.76, 2.76, 2.76, 2.76, 2.76, 2.76, 2.76, 2.76, 2.76]}, "next_atom_beyond_those_A": 3.84, "Voronoi_volume_A3": 14.9, "from_the_nearest_Ir_site_A": 0.0, "Bader_charge_e": 1.04}, "over_the_lowest_form_eV": {"r²SCAN": 0.0}}], "lowest_form_over_the_lowest_state_of_Sb_here_eV": {"r²SCAN": 0.0, "PBEsol": 0.0, "RPBE": 0.0}}, {"defect": "Sb in place of Ir, with one Ir vacancy", "searched": {"PET-MAD": {"starts": 20, "forms": 4, "paths": 8}, "r²SCAN": {"forms": 2, "paths": 2, "further_tops_looked_at": 1}}, "forms": [{"form": "A", "Sb": {"neighbours_A": {"Ir": [2.67, 2.67, 2.67, 2.67, 2.77, 2.77, 2.85, 2.85, 2.85, 2.85, 2.93]}, "next_atom_beyond_those_A": 3.68, "Voronoi_volume_A3": 16.4, "from_the_nearest_Ir_site_A": 0.21, "Bader_charge_e": 0.98}, "emptiest_Ir_site_before_it_was_emptied": {"neighbours_A": {"Ir": [2.72, 2.72, 2.72, 2.72, 2.72, 2.72, 2.72, 2.72, 2.72, 2.72, 2.72, 2.72]}, "next_atom_beyond_those_A": 3.84, "Voronoi_volume_A3": 14.2}, "nearest_atom_to_that_site_now_A": 2.51, "Sb_to_that_A": 2.51, "over_the_lowest_form_eV": {"r²SCAN": 0.0}}, {"form": "B", "Sb": {"neighbours_A": {"Ir": [2.75, 2.75, 2.75, 2.75, 2.75, 2.76, 2.77, 2.77, 2.77, 2.77, 2.79, 2.79]}, "next_atom_beyond_those_A": 3.83, "Voronoi_volume_A3": 14.9, "from_the_nearest_Ir_site_A": 0.01, "Bader_charge_e": 1.01}, "emptiest_Ir_site_before_it_was_emptied": {"neighbours_A": {"Ir": [2.72, 2.72, 2.72, 2.72, 2.72, 2.72, 2.72, 2.72, 2.72, 2.72, 2.72, 2.72]}, "next_atom_beyond_those_A": 3.84, "Voronoi_volume_A3": 14.2}, "nearest_atom_to_that_site_now_A": 2.64, "Sb_to_that_A": 4.7, "over_the_lowest_form_eV": {"r²SCAN": 0.61}}], "lowest_form_over_the_lowest_state_of_Sb_here_eV": {"r²SCAN": 1.04, "PBEsol": 1.26, "RPBE": 0.98}, "main_hops": [{"hop": 1, "between_forms": ["A", "A"], "atoms_that_move_A": [["Sb", 2.31]], "Sb_at_the_top": {"neighbours_A": {"Ir": [2.49, 2.49, 2.49, 2.49]}, "next_atom_beyond_those_A": 3.03, "Voronoi_volume_A3": 18.3, "Bader_charge_e": 1.06}, "top_over_its_two_ends_eV": {"r²SCAN": [0.79, 0.79]}, "top_over_the_lowest_form_eV": {"r²SCAN": 0.79}}, {"hop": 2, "between_forms": ["A", "B"], "atoms_that_move_A": [["Ir", 2.61]], "Ir_at_the_top": {"neighbours_A": {"Ir": [2.48, 2.48, 2.49, 2.51, 2.85, 2.91, 2.93, 2.98]}, "next_atom_beyond_those_A": 3.43, "Voronoi_volume_A3": 17.7, "Bader_charge_e": 0.06}, "top_over_its_two_ends_eV": {"r²SCAN": [2.71, 2.1]}, "top_over_the_lowest_form_eV": {"r²SCAN": 2.71}}], "lowest_route_in_any_direction": {"hops_in_a_repeat": 7, "repeat_A": 2.72, "highest_hop": 2, "migration_barrier_eV": {"r²SCAN": 2.71, "PBEsol": 2.83, "RPBE": 2.53}}}, {"defect": "Sb as an interstitial, or on a site beside an interstitial Ir atom", "not_calculated": "The learned potential put this defect's forms, and any routes that it found, over 1 eV above another's."}], "at_the_boundary": [{"defect": "Sb on a site", "searched": {"PET-MAD": {"starts": 23, "forms": 7}, "r²SCAN": {"forms": 1}}, "forms": [{"form": "A", "Sb": {"height_A": 0.87, "neighbours_A": {"Ir": [2.74, 2.74, 2.76, 2.76, 2.88, 2.89, 2.89, 2.9, 2.9, 2.97]}, "next_atom_beyond_those_A": 3.28, "Voronoi_volume_A3": 17.7, "from_the_nearest_Ir_site_A": 0.23, "Bader_charge_e": 0.9}, "over_the_lowest_form_eV": {"r²SCAN": 0.0}}], "lowest_form_over_the_lowest_state_of_Sb_here_eV": {"r²SCAN": 0.0, "PBEsol": 0.0, "RPBE": 0.0}}, {"defect": "Sb in place of Ir, with one Ir vacancy", "searched": {"PET-MAD": {"starts": 169, "forms": 171, "paths": 721}, "r²SCAN": {"forms": 13, "paths": 10, "further_tops_looked_at": 17}}, "forms": [{"form": "A", "Sb": {"height_A": 0.0, "neighbours_A": {"Ir": [2.7, 2.7, 2.72, 2.81, 2.81, 3.07, 3.08, 3.11, 3.17]}, "next_atom_beyond_those_A": 3.43, "Voronoi_volume_A3": 20.0, "from_the_nearest_Ir_site_A": 0.66, "Bader_charge_e": 0.77}, "emptiest_Ir_site_before_it_was_emptied": {"height_A": 1.81, "neighbours_A": {"Ir": [2.5, 2.64, 2.65, 2.65, 2.67, 2.68, 2.71, 2.71, 2.74, 2.74]}, "next_atom_beyond_those_A": 3.69, "Voronoi_volume_A3": 14.9}, "nearest_atom_to_that_site_now_A": 1.85, "Sb_to_that_A": 1.85, "over_the_lowest_form_eV": {"r²SCAN": 0.0}}, {"form": "B", "Sb": {"height_A": 0.62, "neighbours_A": {"Ir": [2.53, 2.64, 2.69, 2.69, 2.71, 2.83, 2.88, 2.92]}, "next_atom_beyond_those_A": 3.29, "Voronoi_volume_A3": 18.5, "from_the_nearest_Ir_site_A": 0.08, "Bader_charge_e": 0.8}, "emptiest_Ir_site_before_it_was_emptied": {"height_A": 1.09, "neighbours_A": {"Ir": [2.72, 2.72, 2.72, 2.74, 2.74, 2.74, 2.77, 2.77, 2.78, 2.78]}, "next_atom_beyond_those_A": 3.46, "Voronoi_volume_A3": 16.6}, "nearest_atom_to_that_site_now_A": 2.69, "Sb_to_that_A": 2.71, "over_the_lowest_form_eV": {"r²SCAN": 0.38}}, {"form": "C", "Sb": {"height_A": 0.48, "neighbours_A": {"Ir": [2.64, 2.66, 2.66, 2.73, 2.76, 2.84]}, "next_atom_beyond_those_A": 3.2, "Voronoi_volume_A3": 19.8, "from_the_nearest_Ir_site_A": 1.17, "Bader_charge_e": 0.83}, "emptiest_Ir_site_before_it_was_emptied": {"height_A": 0.59, "neighbours_A": {"Ir": [2.5, 2.63, 2.63, 2.64, 2.66, 2.77, 2.77, 2.78, 2.78]}, "next_atom_beyond_those_A": 3.26, "Voronoi_volume_A3": 15.4}, "nearest_atom_to_that_site_now_A": 1.75, "Sb_to_that_A": 1.75, "over_the_lowest_form_eV": {"r²SCAN": 0.56}}, {"form": "D", "Sb": {"height_A": 0.85, "neighbours_A": {"Ir": [2.71, 2.71, 2.77, 2.78, 2.87, 2.87, 2.91, 2.91, 2.92, 2.95]}, "next_atom_beyond_those_A": 3.26, "Voronoi_volume_A3": 17.8, "from_the_nearest_Ir_site_A": 0.24, "Bader_charge_e": 0.89}, "emptiest_Ir_site_before_it_was_emptied": {"height_A": 1.09, "neighbours_A": {"Ir": [2.72, 2.72, 2.72, 2.74, 2.74, 2.74, 2.77, 2.77, 2.78, 2.78]}, "next_atom_beyond_those_A": 3.46, "Voronoi_volume_A3": 16.6}, "nearest_atom_to_that_site_now_A": 2.7, "Sb_to_that_A": 3.62, "over_the_lowest_form_eV": {"r²SCAN": 0.74}}, {"form": "E", "Sb": {"height_A": 0.78, "neighbours_A": {"Ir": [2.73, 2.73, 2.73, 2.73, 2.83, 2.93, 2.94, 2.97, 2.97, 3.08, 3.19]}, "next_atom_beyond_those_A": 3.43, "Voronoi_volume_A3": 18.0, "from_the_nearest_Ir_site_A": 0.34, "Bader_charge_e": 0.88}, "emptiest_Ir_site_before_it_was_emptied": {"height_A": 1.09, "neighbours_A": {"Ir": [2.72, 2.72, 2.72, 2.74, 2.74, 2.74, 2.77, 2.77, 2.78, 2.78]}, "next_atom_beyond_those_A": 3.46, "Voronoi_volume_A3": 16.6}, "nearest_atom_to_that_site_now_A": 2.68, "Sb_to_that_A": 3.44, "over_the_lowest_form_eV": {"r²SCAN": 0.75}}, {"form": "F", "Sb": {"height_A": 0.59, "neighbours_A": {"Ir": [2.52, 2.67, 2.67, 2.67, 2.75, 2.85, 2.86, 2.87, 2.87]}, "next_atom_beyond_those_A": 3.23, "Voronoi_volume_A3": 16.4, "from_the_nearest_Ir_site_A": 0.04, "Bader_charge_e": 0.82}, "emptiest_Ir_site_before_it_was_emptied": {"height_A": 1.81, "neighbours_A": {"Ir": [2.5, 2.64, 2.65, 2.65, 2.67, 2.68, 2.71, 2.71, 2.74, 2.74]}, "next_atom_beyond_those_A": 3.69, "Voronoi_volume_A3": 14.9}, "nearest_atom_to_that_site_now_A": 2.3, "Sb_to_that_A": 3.97, "over_the_lowest_form_eV": {"r²SCAN": 1.06}}], "lowest_form_over_the_lowest_state_of_Sb_here_eV": {"r²SCAN": 0.74, "PBEsol": 0.9, "RPBE": 0.7}, "main_hops": [{"hop": 1, "between_forms": ["C", "B"], "atoms_that_move_A": [["Sb", 1.7]], "Sb_at_the_top": {"height_A": 0.57, "neighbours_A": {"Ir": [2.51, 2.58, 2.6, 2.71, 2.85, 2.94]}, "next_atom_beyond_those_A": 3.27, "Voronoi_volume_A3": 20.0, "Bader_charge_e": 0.84}, "top_over_its_two_ends_eV": {"r²SCAN": [0.23, 0.41]}, "top_over_the_lowest_form_eV": {"r²SCAN": 0.79}}, {"hop": 2, "between_forms": ["F", "B"], "atoms_that_move_A": [["Ir", 2.69]], "Ir_at_the_top": {"height_A": 1.36, "neighbours_A": {"Ir": [2.38, 2.51, 2.54, 2.71, 2.77, 2.78, 2.84]}, "next_atom_beyond_those_A": 3.28, "Voronoi_volume_A3": 18.3, "Bader_charge_e": 0.02}, "top_over_its_two_ends_eV": {"r²SCAN": [0.72, 1.41]}, "top_over_the_lowest_form_eV": {"r²SCAN": 1.78}}, {"hop": 3, "between_forms": ["D", "E"], "atoms_that_move_A": [["Sb", 3.33]], "Sb_at_the_top": {"height_A": 0.51, "neighbours_A": {"Ir": [2.46, 2.47, 2.55, 2.55, 2.98, 3.01, 3.03]}, "next_atom_beyond_those_A": 3.58, "Voronoi_volume_A3": 20.5, "Bader_charge_e": 0.95}, "top_over_its_two_ends_eV": {"r²SCAN": [1.19, 1.18]}, "top_over_the_lowest_form_eV": {"r²SCAN": 1.93}}, {"hop": 4, "between_forms": ["one that isn't listed", "one that isn't listed"], "atoms_that_move_A": [["Ir", 2.49], ["Sb", 0.84]], "Sb_at_the_top": {"height_A": 0.81, "neighbours_A": {"Ir": [2.73, 2.73, 2.73, 2.79, 2.87, 2.88, 2.9, 2.97, 2.97, 2.98, 3.21]}, "next_atom_beyond_those_A": 3.49, "Voronoi_volume_A3": 17.9, "Bader_charge_e": 0.88}, "top_over_the_lowest_form_eV": {"r²SCAN": 1.94}}, {"hop": 5, "between_forms": ["C", "one that isn't listed"], "atoms_that_move_A": [["Ir", 2.24], ["Sb", 0.94]], "Sb_at_the_top": {"height_A": 0.88, "neighbours_A": {"Ir": [2.72, 2.75, 2.75, 2.77, 2.8, 2.8, 2.89, 2.93, 3.0, 3.01]}, "next_atom_beyond_those_A": 3.32, "Voronoi_volume_A3": 17.7, "Bader_charge_e": 0.84}, "top_over_the_lowest_form_eV": {"r²SCAN": 1.97}}, {"hop": 6, "between_forms": ["C", "E"], "atoms_that_move_A": [["Ir", 2.85], ["Sb", 0.93]], "Sb_at_the_top": {"height_A": 0.78, "neighbours_A": {"Ir": [2.7, 2.75, 2.77, 2.77, 2.86, 2.9, 2.93, 2.98, 2.98, 3.06, 3.2, 3.34]}, "next_atom_beyond_those_A": 3.47, "Voronoi_volume_A3": 18.0, "Bader_charge_e": 0.85}, "top_over_its_two_ends_eV": {"r²SCAN": [1.42, 1.24]}, "top_over_the_lowest_form_eV": {"r²SCAN": 1.99}}], "lowest_route_along_[001]": {"hops_in_a_repeat": 10, "repeat_A": {"[001]": 3.85, "[1-30]": 0.0}, "highest_hop": 2, "migration_barrier_eV": {"r²SCAN": 1.78, "PBEsol": 1.99, "RPBE": 1.69}}, "lowest_route_along_[1-30]": {"hops_in_a_repeat": 10, "repeat_A": {"[001]": 0.0, "[1-30]": 6.08}, "highest_hop": 6, "migration_barrier_eV": {"r²SCAN": 1.99, "PBEsol": 2.04, "RPBE": 1.8}}}, {"defect": "Sb as an interstitial, or on a site beside an interstitial Ir atom", "searched": {"PET-MAD": {"starts": 142, "forms": 76, "paths": 1503}, "r²SCAN": {"forms": 17, "paths": 13, "further_tops_looked_at": 27}}, "forms": [{"form": "A", "Sb": {"height_A": 2.44, "neighbours_A": {"Ir": [2.71, 2.75, 2.75, 2.75, 2.75, 2.9, 2.9, 3.1, 3.17, 3.17, 3.22, 3.22, 3.26]}, "next_atom_beyond_those_A": 3.62, "Voronoi_volume_A3": 17.9, "from_the_nearest_Ir_site_A": 0.56, "Bader_charge_e": 0.94}, "Ir_atom_farthest_off_a_site": {"height_A": 1.11, "neighbours_A": {"Ir": [2.48, 2.54, 2.62, 2.63, 2.63, 2.7, 2.8, 2.81, 3.08], "Sb": [2.75]}, "next_atom_beyond_those_A": 3.38, "Voronoi_volume_A3": 15.1, "from_the_nearest_Ir_site_A": 1.58}, "Sb_to_that_A": 2.75, "host_atoms_well_off_their_sites": 4, "over_the_lowest_form_eV": {"r²SCAN": 0.0}}, {"form": "B", "Sb": {"height_A": 1.42, "neighbours_A": {"Ir": [2.49, 2.53, 2.61, 2.64, 2.64, 2.75, 2.84, 3.06]}, "next_atom_beyond_those_A": 3.27, "Voronoi_volume_A3": 16.7, "from_the_nearest_Ir_site_A": 1.28, "Bader_charge_e": 0.95}, "Ir_atom_farthest_off_a_site": {"height_A": 1.08, "neighbours_A": {"Ir": [2.5, 2.53, 2.57, 2.58, 2.62, 2.69, 2.82, 2.98], "Sb": [2.64]}, "next_atom_beyond_those_A": 3.3, "Voronoi_volume_A3": 15.2, "from_the_nearest_Ir_site_A": 1.67}, "Sb_to_that_A": 2.64, "host_atoms_well_off_their_sites": 3, "over_the_lowest_form_eV": {"r²SCAN": 0.04}}, {"form": "C", "Sb": {"height_A": 0.87, "neighbours_A": {"Ir": [2.46, 2.46, 2.51, 2.6, 2.62, 2.62, 2.71, 2.75]}, "next_atom_beyond_those_A": 3.34, "Voronoi_volume_A3": 14.9, "from_the_nearest_Ir_site_A": 1.5, "Bader_charge_e": 1.03}, "host_atoms_well_off_their_sites": 1, "over_the_lowest_form_eV": {"r²SCAN": 0.3}}, {"form": "D", "Sb": {"height_A": 1.61, "neighbours_A": {"Ir": [2.56, 2.63, 2.77, 2.77, 2.79, 2.79, 2.83, 2.83, 2.84, 2.89]}, "next_atom_beyond_those_A": 3.58, "Voronoi_volume_A3": 16.6, "from_the_nearest_Ir_site_A": 0.2, "Bader_charge_e": 0.96}, "Ir_atom_farthest_off_a_site": {"height_A": 1.23, "neighbours_A": {"Ir": [2.49, 2.53, 2.56, 2.58, 2.64, 2.67, 2.78, 2.81, 2.87]}, "next_atom_beyond_those_A": 3.2, "Voronoi_volume_A3": 15.2, "from_the_nearest_Ir_site_A": 1.48}, "Sb_to_that_A": 4.6, "host_atoms_well_off_their_sites": 4, "over_the_lowest_form_eV": {"r²SCAN": 0.47}}, {"form": "E", "Sb": {"height_A": 0.33, "neighbours_A": {"Ir": [2.54, 2.54, 2.55, 2.76, 2.77, 2.96, 2.97, 2.97, 3.05, 3.06]}, "next_atom_beyond_those_A": 3.27, "Voronoi_volume_A3": 16.8, "from_the_nearest_Ir_site_A": 1.06, "Bader_charge_e": 0.99}, "Ir_atom_farthest_off_a_site": {"height_A": 0.35, "neighbours_A": {"Ir": [2.42, 2.55, 2.55, 2.56, 2.56, 2.67, 2.86, 3.02, 3.02], "Sb": [2.55]}, "next_atom_beyond_those_A": 3.31, "Voronoi_volume_A3": 14.1, "from_the_nearest_Ir_site_A": 1.89}, "Sb_to_that_A": 2.55, "host_atoms_well_off_their_sites": 1, "over_the_lowest_form_eV": {"r²SCAN": 0.51}}, {"form": "F", "Sb": {"height_A": 1.6, "neighbours_A": {"Ir": [2.51, 2.55, 2.55, 2.59, 2.66, 2.66, 2.87, 2.9, 2.93]}, "next_atom_beyond_those_A": 3.26, "Voronoi_volume_A3": 15.5, "from_the_nearest_Ir_site_A": 0.49, "Bader_charge_e": 1.05}, "Ir_atom_farthest_off_a_site": {"height_A": 0.29, "neighbours_A": {"Ir": [2.44, 2.54, 2.55, 2.57, 2.57, 2.62, 2.69, 2.81, 2.87, 2.9]}, "next_atom_beyond_those_A": 3.43, "Voronoi_volume_A3": 14.3, "from_the_nearest_Ir_site_A": 1.69}, "Sb_to_that_A": 4.21, "host_atoms_well_off_their_sites": 3, "over_the_lowest_form_eV": {"r²SCAN": 0.73}}], "lowest_form_over_the_lowest_state_of_Sb_here_eV": {"r²SCAN": 1.44, "PBEsol": 1.53, "RPBE": 1.32}, "main_hops": [{"hop": 1, "between_forms": ["F", "B"], "atoms_that_move_A": [["Ir", 1.37], ["Ir", 1.31], ["Sb", 1.02]], "Sb_at_the_top": {"height_A": 1.58, "neighbours_A": {"Ir": [2.5, 2.53, 2.55, 2.6, 2.64, 2.66, 2.88, 2.92, 2.99]}, "next_atom_beyond_those_A": 3.28, "Voronoi_volume_A3": 15.4, "Bader_charge_e": 1.05}, "top_over_its_two_ends_eV": {"r²SCAN": [0.27, 0.96]}, "top_over_the_lowest_form_eV": {"r²SCAN": 1.01}}, {"hop": 2, "between_forms": ["D", "F"], "atoms_that_move_A": [["Ir", 1.43], ["Ir", 1.36], ["Ir", 1.25], ["Ir", 1.04]], "Ir_at_the_top": {"height_A": 1.51, "neighbours_A": {"Ir": [2.47, 2.49, 2.51, 2.51, 2.52, 2.66, 2.77, 2.98, 3.07, 3.1]}, "next_atom_beyond_those_A": 3.56, "Voronoi_volume_A3": 14.7, "Bader_charge_e": -0.0}, "top_over_its_two_ends_eV": {"r²SCAN": [0.59, 0.33]}, "top_over_the_lowest_form_eV": {"r²SCAN": 1.06}}, {"hop": 3, "between_forms": ["C", "E"], "atoms_that_move_A": [["Ir", 1.91], ["Ir", 1.55], ["Sb", 1.46]], "Sb_at_the_top": {"height_A": 0.02, "neighbours_A": {"Ir": [2.51, 2.55, 2.55, 2.75, 2.75, 2.76, 2.81, 2.84, 2.99, 2.99]}, "next_atom_beyond_those_A": 3.53, "Voronoi_volume_A3": 16.0, "Bader_charge_e": 1.0}, "top_over_its_two_ends_eV": {"r²SCAN": [0.83, 0.62]}, "top_over_the_lowest_form_eV": {"r²SCAN": 1.13}}], "lowest_route_along_[001]": {"hops_in_a_repeat": 6, "repeat_A": {"[001]": 3.84, "[1-30]": 0.0}, "highest_hop": 2, "migration_barrier_eV": {"r²SCAN": 1.06, "PBEsol": 1.12, "RPBE": 1.04}}, "lowest_route_along_[1-30]": {"hops_in_a_repeat": 18, "repeat_A": {"[001]": 0.0, "[1-30]": 6.08}, "highest_hop": 3, "migration_barrier_eV": {"r²SCAN": 1.13, "PBEsol": 1.21, "RPBE": 1.1}}}], "result": {"in the perfect crystal": {"carried_in_r²SCAN_by": "Sb in place of Ir, with one Ir vacancy", "activation_energy_eV": {"r²SCAN": 3.76, "PBEsol": 4.09, "RPBE": 3.51}}, "along [001]": {"carried_in_r²SCAN_by": "Sb as an interstitial, or on a site beside an interstitial Ir atom", "activation_energy_eV": {"r²SCAN": 2.5, "PBEsol": 2.65, "RPBE": 2.36}}, "along [1-30]": {"carried_in_r²SCAN_by": "Sb as an interstitial, or on a site beside an interstitial Ir atom", "activation_energy_eV": {"r²SCAN": 2.57, "PBEsol": 2.73, "RPBE": 2.42}}, "segregation_energy_eV_negative_if_bound": {"r²SCAN": -1.3, "PBEsol": -1.44, "RPBE": -1.33}, "easiest_top_over_the_lowest_state_in_the_perfect_crystal_eV": {"r²SCAN": 1.2, "PBEsol": 1.2, "RPBE": 1.03}, "easiest_direction_less_the_perfect_crystal_eV": {"r²SCAN": -1.26, "PBEsol": -1.45, "RPBE": -1.15}, "agreement": "The methods agree on the sign. In r²SCAN, PBEsol and RPBE the activation energy is lower along the boundary. They span 0.30 eV, or 21% of the largest.", "with_the_segregation_energy_counted": {"about": "That difference plus the segregation energy is the change in the activation energy of the flux of Sb, while it's dilute and in equilibrium with the perfect crystal. A strongly bound one soon fills its sites, and then gains less.", "easiest_direction_less_the_perfect_crystal_eV": {"r²SCAN": -2.56, "PBEsol": -2.89, "RPBE": -2.48}, "agreement": "The methods agree on the sign. In r²SCAN, PBEsol and RPBE that flux has a lower activation energy along the boundary. They span 0.41 eV, or 14% of the largest."}, "log10_rates": {"about": "The common logarithm of (kT/h) exp(−E/kT), per second, with that activation energy as E. The prefactor is assumed, and entropies and correlation are left out, so it may be off by a few powers of ten.", "at_100_C": {"easiest direction": {"r²SCAN": -20.9, "PBEsol": -22.9, "RPBE": -19.0, "spread": 3.9}, "perfect crystal": {"r²SCAN": -37.9, "PBEsol": -42.3, "RPBE": -34.5, "spread": 7.8}}, "at_400_C": {"easiest direction": {"r²SCAN": -5.6, "PBEsol": -6.7, "RPBE": -4.5, "spread": 2.2}, "perfect crystal": {"r²SCAN": -15.0, "PBEsol": -17.5, "RPBE": -13.1, "spread": 4.4}}}}, "structures": {"of": "Sb as an interstitial, or on a site beside an interstitial Ir atom, at the boundary, relaxed in r²SCAN", "cell_A": [[7.69, 6.0794, 0.0], [-7.69, 6.0794, 0.0], [0.0, 0.0, 27.5599]], "boundary_at_z_A": 13.78, "symbols": "Ir Ir Ir Ir Ir Ir Ir Ir Ir Ir Ir Ir Ir Ir Ir Ir Ir Ir Ir Ir Ir Ir Ir Ir Ir Ir Ir Ir Ir Ir Ir Ir Ir Ir Ir Ir Ir Ir Ir Ir Ir Ir Ir Ir Ir Ir Ir Ir Ir Ir Ir Ir Ir Ir Ir Ir Ir Ir Ir Ir Ir Ir Ir Ir Ir Ir Ir Ir Ir Ir Ir Ir Ir Ir Ir Ir Ir Ir Ir Ir Ir Ir Ir Ir Ir Ir Ir Ir Ir Ir Ir Ir Ir Ir Ir Ir Ir Ir Ir Ir Ir Ir Ir Ir Ir Ir Ir Ir Ir Ir Ir Ir Ir Ir Ir Ir Ir Ir Ir Ir Ir Ir Ir Ir Ir Ir Ir Ir Ir Ir Ir Ir Ir Ir Ir Ir Ir Ir Ir Ir Ir Ir Ir Ir Ir Ir Ir Ir Ir Ir Ir Ir Ir Ir Ir Ir Ir Ir Ir Ir Ir Ir Ir Ir Ir Ir Ir Ir Ir Ir Ir Ir Ir Ir Ir Ir Sb", "lowest_form_A": [[-0.96, 8.61, 0.59], [-2.88, 6.67, 1.09], [-0.96, 10.94, 1.81], [-0.96, 7.9, 25.75], [-2.88, 9.71, 26.47], [-0.96, 11.64, 26.97], [2.88, 2.53, 0.59], [0.96, 0.59, 1.09], [2.88, 4.87, 1.81], [2.88, 1.83, 25.75], [0.96, 3.63, 26.47], [2.88, 5.57, 26.97], [2.88, 8.61, 0.59], [0.96, 6.67, 1.09], [2.88, 10.94, 1.81], [2.88, 7.9, 25.75], [0.96, 9.71, 26.47], [2.88, 11.64, 26.97], [6.73, 8.61, 0.59], [4.81, 6.67, 1.09], [6.73, 10.94, 1.81], [6.73, 7.9, 25.75], [4.81, 9.71, 26.47], [6.73, 11.64, 26.97], [-2.88, 9.1, 2.3], [-0.96, 7.3, 2.9], [-2.89, 11.52, 3.52], [-0.96, 9.71, 4.17], [-2.88, 7.9, 4.73], [-0.98, 12.15, 5.33], [-2.89, 10.32, 5.94], [-0.96, 8.48, 6.57], [-2.88, 6.69, 7.13], [-0.97, 10.92, 7.74], [-2.89, 9.1, 8.36], [-0.96, 7.27, 8.99], [-2.9, 11.54, 9.53], [-2.85, 7.84, 10.83], [-0.97, 6.03, 11.4], [-2.95, 10.27, 11.92], [-0.98, 7.9, 13.9], [-2.99, 6.46, 13.18], [-2.95, 9.68, 14.38], [-0.96, 11.59, 14.91], [-2.92, 7.31, 15.58], [-1.04, 9.15, 16.21], [-2.88, 10.95, 16.76], [-0.98, 6.7, 17.38], [-2.91, 8.52, 18.02], [-0.97, 10.34, 18.61], [-2.9, 6.08, 19.19], [-0.97, 7.9, 19.79], [-2.88, 9.74, 20.42], [-0.96, 11.55, 21.02], [-2.88, 7.3, 21.61], [-0.96, 9.12, 22.23], [-2.88, 10.94, 22.83], [-0.96, 6.68, 23.39], [-2.88, 8.49, 24.04], [-0.96, 10.34, 24.66], [-2.88, 12.14, 25.26], [0.96, 3.02, 2.3], [2.88, 1.22, 2.9], [0.96, 5.45, 3.52], [2.88, 3.63, 4.16], [0.96, 1.81, 4.74], [2.88, 6.06, 5.33], [0.96, 4.25, 5.94], [2.89, 2.42, 6.54], [0.96, 0.62, 7.16], [2.87, 4.84, 7.76], [0.96, 3.02, 8.36], [2.89, 1.2, 8.94], [0.96, 5.46, 9.57], [2.88, 3.62, 10.17], [0.96, 1.74, 10.79], [2.89, 0.07, 11.31], [0.96, 4.15, 11.87], [2.89, 2.4, 12.64], [0.96, 0.38, 13.12], [0.96, 3.55, 14.34], [2.88, 5.44, 14.94], [0.96, 1.22, 15.57], [2.87, 3.04, 16.14], [0.96, 4.83, 16.74], [2.87, 0.62, 17.37], [0.96, 2.43, 17.98], [2.88, 4.25, 18.57], [0.96, 0.01, 19.22], [2.88, 1.82, 19.81], [0.96, 3.66, 20.41], [2.88, 5.46, 20.98], [0.96, 1.23, 21.63], [2.88, 3.04, 22.23], [0.96, 4.86, 22.82], [2.88, 0.6, 23.4], [0.96, 2.42, 24.05], [2.88, 4.26, 24.66], [0.96, 6.06, 25.25], [0.96, 9.1, 2.3], [2.88, 7.3, 2.9], [0.96, 11.52, 3.54], [2.88, 9.71, 4.17], [0.96, 7.89, 4.73], [2.89, 12.15, 5.33], [0.96, 10.33, 5.94], [2.88, 8.48, 6.57], [0.96, 6.68, 7.16], [2.89, 10.92, 7.74], [0.96, 9.12, 8.38], [2.88, 7.27, 8.99], [0.96, 11.52, 9.52], [2.9, 9.72, 10.14], [-0.44, 10.15, 12.67], [2.89, 6.03, 11.41], [2.36, 10.15, 12.67], [2.9, 7.89, 13.9], [0.96, 6.27, 13.24], [0.96, 9.65, 14.65], [2.87, 11.59, 14.91], [0.96, 7.26, 15.64], [2.95, 9.15, 16.21], [0.96, 10.97, 16.84], [2.89, 6.7, 17.38], [0.96, 8.53, 18.02], [2.89, 10.34, 18.61], [0.96, 6.08, 19.16], [2.89, 7.9, 19.79], [0.96, 9.74, 20.42], [2.88, 11.55, 21.02], [0.96, 7.29, 21.6], [2.88, 9.12, 22.23], [0.96, 10.95, 22.83], [2.88, 6.68, 23.39], [0.96, 8.49, 24.03], [2.89, 10.34, 24.66], [0.96, 12.14, 25.26], [4.81, 9.1, 2.3], [6.73, 7.3, 2.9], [4.81, 11.52, 3.52], [6.73, 9.71, 4.16], [4.8, 7.9, 4.73], [6.73, 12.14, 5.33], [4.81, 10.32, 5.94], [6.72, 8.49, 6.54], [4.8, 6.69, 7.13], [6.74, 10.92, 7.76], [4.8, 9.1, 8.36], [6.71, 7.28, 8.94], [4.82, 11.54, 9.53], [6.72, 9.7, 10.17], [4.77, 7.84, 10.83], [6.71, 6.15, 11.31], [4.86, 10.27, 11.92], [6.72, 8.48, 12.64], [4.91, 6.46, 13.18], [4.87, 9.68, 14.39], [6.73, 11.52, 14.94], [4.83, 7.31, 15.58], [6.74, 9.12, 16.14], [4.8, 10.95, 16.76], [6.74, 6.7, 17.37], [4.83, 8.51, 18.02], [6.73, 10.33, 18.57], [4.82, 6.08, 19.19], [6.74, 7.9, 19.81], [4.8, 9.74, 20.42], [6.73, 11.53, 20.98], [4.8, 7.3, 21.61], [6.73, 9.12, 22.23], [4.8, 10.94, 22.83], [6.72, 6.68, 23.4], [4.81, 8.49, 24.04], [6.73, 10.34, 24.66], [4.81, 12.14, 25.26], [-0.99, 9.72, 10.14], [0.96, 8.2, 11.34]], "top_of_the_easiest_route_A": [[-0.96, 8.61, 0.59], [-2.88, 6.67, 1.09], [-0.96, 10.94, 1.81], [-0.96, 7.9, 25.75], [-2.88, 9.71, 26.47], [-0.96, 11.64, 26.97], [2.88, 2.53, 0.59], [0.96, 0.59, 1.09], [2.88, 4.87, 1.81], [2.88, 1.83, 25.75], [0.96, 3.63, 26.47], [2.88, 5.57, 26.97], [2.88, 8.61, 0.59], [0.96, 6.67, 1.09], [2.88, 10.94, 1.81], [2.88, 7.9, 25.75], [0.96, 9.71, 26.47], [2.88, 11.64, 26.97], [6.73, 8.61, 0.59], [4.81, 6.67, 1.09], [6.73, 10.94, 1.81], [6.73, 7.9, 25.75], [4.81, 9.71, 26.47], [6.73, 11.64, 26.97], [-2.88, 9.1, 2.3], [-0.96, 7.3, 2.9], [-2.88, 11.53, 3.52], [-0.96, 9.71, 4.16], [-2.88, 7.9, 4.74], [-0.95, 12.15, 5.33], [-2.88, 10.33, 5.95], [-0.95, 8.5, 6.56], [-2.88, 6.68, 7.15], [-0.95, 10.93, 7.75], [-2.87, 9.1, 8.36], [-0.95, 7.28, 8.96], [-2.85, 11.54, 9.55], [-0.97, 9.7, 10.18], [-2.86, 7.9, 10.82], [-0.99, 6.08, 11.37], [-0.97, 8.46, 12.68], [-2.94, 6.63, 13.22], [-2.8, 9.49, 14.37], [-0.99, 11.55, 14.92], [-3.03, 7.26, 15.68], [-1.01, 9.2, 16.23], [-2.96, 10.92, 16.67], [-1.01, 6.71, 17.41], [-2.91, 8.52, 18.02], [-1.0, 10.34, 18.6], [-2.9, 6.08, 19.18], [-0.97, 7.9, 19.81], [-2.91, 9.74, 20.41], [-0.97, 11.54, 21.01], [-2.9, 7.3, 21.61], [-0.97, 9.12, 22.22], [-2.89, 10.94, 22.83], [-0.97, 6.68, 23.38], [-2.89, 8.49, 24.04], [-0.96, 10.34, 24.66], [-2.88, 12.14, 25.26], [0.96, 3.02, 2.31], [2.89, 1.22, 2.9], [0.96, 5.45, 3.53], [2.88, 3.63, 4.17], [0.97, 1.82, 4.75], [2.89, 6.07, 5.33], [0.97, 4.25, 5.95], [2.9, 2.41, 6.58], [0.97, 0.62, 7.14], [2.89, 4.85, 7.77], [0.97, 3.04, 8.4], [2.89, 1.2, 8.98], [0.98, 5.46, 9.56], [2.91, 3.65, 10.2], [0.97, 1.79, 10.83], [2.92, 0.06, 11.41], [0.97, 4.2, 11.94], [2.91, 2.46, 12.62], [0.97, 0.56, 13.21], [1.02, 3.31, 14.35], [1.8, 7.19, 15.29], [0.93, 1.13, 15.67], [2.86, 3.04, 16.12], [0.92, 4.91, 16.61], [2.84, 0.6, 17.41], [0.94, 2.46, 17.97], [2.85, 4.26, 18.55], [0.92, 0.01, 19.2], [2.86, 1.82, 19.79], [0.95, 3.66, 20.4], [2.86, 5.45, 20.98], [0.95, 1.22, 21.62], [2.87, 3.04, 22.23], [0.95, 4.86, 22.82], [2.88, 0.6, 23.4], [0.96, 2.41, 24.04], [2.88, 4.26, 24.66], [0.96, 6.06, 25.25], [0.96, 9.1, 2.3], [2.89, 7.3, 2.9], [0.96, 11.53, 3.52], [2.89, 9.71, 4.17], [0.97, 7.9, 4.73], [2.89, 12.15, 5.34], [0.97, 10.33, 5.94], [2.89, 8.49, 6.57], [0.97, 6.69, 7.15], [2.89, 10.92, 7.77], [0.96, 9.11, 8.38], [2.9, 7.28, 8.98], [0.97, 11.55, 9.53], [2.9, 9.72, 10.22], [0.98, 7.86, 10.76], [2.97, 6.06, 11.41], [2.94, 5.13, 14.37], [2.92, 8.42, 12.72], [1.01, 6.56, 13.0], [0.97, 9.58, 14.49], [2.88, 11.55, 14.94], [-0.63, 6.98, 14.88], [2.91, 9.21, 16.23], [0.93, 10.9, 16.79], [2.92, 6.69, 17.48], [0.95, 8.48, 17.98], [2.88, 10.33, 18.6], [0.94, 6.09, 19.14], [2.88, 7.9, 19.81], [0.96, 9.74, 20.39], [2.88, 11.54, 21.0], [0.95, 7.29, 21.6], [2.88, 9.11, 22.22], [0.96, 10.94, 22.82], [2.88, 6.68, 23.39], [0.96, 8.49, 24.03], [2.88, 10.34, 24.66], [0.96, 12.13, 25.26], [4.81, 9.1, 2.3], [6.73, 7.3, 2.9], [4.81, 11.52, 3.53], [6.74, 9.71, 4.17], [4.81, 7.9, 4.74], [6.74, 12.15, 5.34], [4.82, 10.33, 5.95], [6.73, 8.49, 6.58], [4.81, 6.69, 7.15], [6.73, 10.93, 7.77], [4.82, 9.11, 8.38], [6.74, 7.28, 8.98], [4.8, 11.55, 9.56], [6.72, 9.72, 10.19], [4.8, 7.89, 10.83], [6.73, 6.09, 11.38], [4.79, 10.34, 11.98], [6.73, 8.46, 12.65], [4.89, 6.59, 13.17], [4.69, 9.54, 14.39], [6.73, 10.88, 13.68], [4.76, 7.25, 15.61], [6.7, 9.11, 16.11], [4.82, 10.92, 16.75], [6.7, 6.68, 17.36], [4.82, 8.51, 18.01], [6.74, 10.34, 18.52], [4.82, 6.07, 19.2], [6.73, 7.9, 19.79], [4.81, 9.74, 20.41], [6.72, 11.53, 20.98], [4.8, 7.3, 21.61], [6.73, 9.12, 22.22], [4.8, 10.94, 22.82], [6.72, 6.68, 23.4], [4.8, 8.49, 24.03], [6.73, 10.34, 24.66], [4.8, 12.14, 25.26], [-2.84, 10.32, 11.96], [0.97, 10.34, 12.07]]}, "run_times": ["search for forms and paths on the learned potential PET-MAD, 29 runs (107 to 177 atoms): 2 to 3,163 s each on 8 vCPUs (AMD EPYC, AMD EPYC 9755, Intel Xeon).", "search for forms and paths on the learned potential PET-MAD, 3 runs (175 to 177 atoms): 45 to 7,789 s each on 16 vCPUs (AMD EPYC, AMD EPYC 9755, Intel Xeon).", "force constants on the learned potential PET-MAD, from which DFT's optimiser starts, 23 runs (175 to 177 atoms): 56 to 278 s each on 8 vCPUs (AMD EPYC, AMD EPYC 9755, Intel Xeon).", "r²SCAN relaxations of forms, paths and saddles in the DFT code, 32 runs (175 to 177 atoms): 20 to 173 s each on one H100.", "r²SCAN single point, with a search for lower electronic states, in the DFT code, 27 runs (107 to 177 atoms): 41 to 85 s each on one H100.", "PBEsol stresses of the perfect crystal, for its lattice, in the DFT code (1 atoms): 5 s on 16 vCPUs (AMD EPYC).", "PBEsol single point, with a search for lower electronic states, in the DFT code, 10 runs (175 to 177 atoms): 27 to 46 s each on one H100.", "RPBE stresses of the perfect crystal, for its lattice, in the DFT code (1 atoms): 5 s on 16 vCPUs (AMD EPYC).", "RPBE single point, with a search for lower electronic states, in the DFT code, 10 runs (175 to 177 atoms): 27 to 33 s each on one H100.", "r²SCAN single point, with a search for lower electronic states, in the DFT code, 2 runs (108 to 176 atoms): 49 to 62 s each on one H200.", "PBEsol single point, with a search for lower electronic states, in the DFT code (176 atoms): 26 s on one H200.", "RPBE single point, with a search for lower electronic states, in the DFT code (176 atoms): 26 s on one H200.", "r²SCAN relaxations of forms, paths and saddles in the DFT code, 5 runs (107 to 108 atoms): 349 to 847 s each on 8 vCPUs (AMD EPYC 9755).", "PBEsol single point, with a search for lower electronic states, in the DFT code, 4 runs (107 to 108 atoms): 201 to 257 s each on 8 vCPUs (AMD EPYC, AMD EPYC 9755).", "RPBE single point, with a search for lower electronic states, in the DFT code, 4 runs (107 to 108 atoms): 221 to 323 s each on 8 vCPUs (AMD EPYC, AMD EPYC 9755)."]}